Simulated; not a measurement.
{"formula": "CaPtAs", "space_group": "I4_1md", "property": "vacancy", "of": {"defect": "Ca vacancy", "site": ["Ca", "4a", 0, 0, 0.1663], "charge": 0}, "method": {"name": "r²SCAN supercell, relaxed in a fixed cell", "program": "dft", "known_error": "In 25 pure metals the vacancy's energy was 0.3 eV from the measured one on average and up to 1.1 eV off; no alloy or metallic compound was checked, and of magnetic compounds only two oxides, whose O vacancies were 0.3 and 0.9 eV too high."}, "notes": ["It is in a supercell of 90 atoms that repeats every 9.4 Å.", "In the compound the chemical potential of Ca is at most its element's, and wherever it is lower, the vacancy costs less by as much.", "An element's sites are numbered in the order in which the structure lists them.", "The values leave out spin–orbit coupling."], "structure": {"cell": {"a": 4.193, "c": 43.923}, "sites": [["Ca", "4a", 0, 0, 0], ["Ca", "4a", 0, 0, 0.1663], ["Ca", "4a", 0, 0, 0.3328], ["Pt", "4a", 0, 0, 0.5276], ["Pt", "4a", 0, 0, 0.6936], ["Pt", "4a", 0, 0, 0.8613], ["As", "4a", 0, 0, 0.4721], ["As", "4a", 0, 0, 0.6385], ["As", "4a", 0, 0, 0.8057]], "relaxed_in": "r²SCAN", "starting_structure": "a calculated one from the Materials Project"}, "values": {"formation_energy_with_its_atom_put_in_its_element_eV": 4.17, "the_same_with_no_atom_moved_eV": 4.22, "element_as": "fcc Ca (space group Fm-3m)", "change_of_net_moment_muB": 0.0}, "ground_state": {"method": "r²SCAN", "program": "dft", "energy_above_hull_meV_per_atom": 7, "magnetic_order": "none"}, "notes_on_the_results": {"notes": ["Of the sites that DFT relaxed, the cheapest is Ca2.", "Relaxing moves the nearest atoms: 6 Pt by 0.01 Å outwards on average; 6 As by 0.04 Å inwards on average.", "A learned potential (PET-OMat) gave DFT its first guesses. It also pushed the atoms around this vacancy to look for other minima, and the lowest that it reached in that way led DFT to the same energy as another starting structure. Also relaxed: Ca1 from its first guess, 0.02 eV higher (its largest move is As's 0.06 Å); Ca3, 0.04 eV higher (its largest move is As's 0.06 Å); Ca1 from a pushed guess, 0.47 eV higher (its largest move is Pt's 2.12 Å and its shortest new contact is As–Pt at 2.56 Å). Part of that comparison is only on the relaxation's coarser k-points.", "The remaining notes are on the crystal's structure and ground state.", "The crystal lies 7 meV per atom above another structure of this formula, one from Alexandria in space group I4_1md too but with its atoms arranged differently."]}, "run_times": {"this_property": ["The learned potential PET-OMat, relaxations of a supercell with a vacancy (89 atoms, 3 defect positions): 3.6 min on 16 vCPUs (AMD EPYC).", "r²SCAN relaxation in a fixed cell, 7 runs (9 k-points): from 2.0 min (89 atoms, 6 steps) to 6.7 min (89 atoms, 7 steps) on 16 vCPUs, summing to 29 min.", "r²SCAN single point, 19 runs: from 48 s (18 atoms, 360 k-points) to 14 min (89 atoms, 72 k-points) on 16 vCPUs, summing to 1.7 h.", "r²SCAN single point (18 atoms, 45 k-points): 64 s on 4 vCPUs (Intel Xeon).", "Together these used 36 vCPU-hours.", "Its runs, timed or not, include those on the perfect crystal, but not any shared ones behind its element's energy."]}}